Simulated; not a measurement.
{"material": "Ba(110) on WC-ended W₂C(110) (ζ-Fe₂N structure)", "family": "metal films on conducting carbides and nitrides", "design": {"metal": "Ba(110)", "substrate": "W2C(110):WC"}, "interface": "Ba(110) on WC-ended W₂C(110) (ζ-Fe₂N structure)", "metal_structure": "bcc", "model": "A clean film on a clean face, at 0 K. It is strained to a common cell with at least six of its atoms to a layer, and never to a smaller one or a multiple of that, even where the two lattices match, so it usually meets the face at many different sites. The work of adhesion is the work to part them, or twice the metal's surface energy if that is less. The contact angle follows from it by the Young–Dupré equation.", "method": "r²SCAN+rVV10 with PAW at 450 eV, in the DFT code. The learned potential PET-MAD searched for the face's reconstruction and the film's placing, and DFT relaxed the lowest that it found, with the ceramic's lower half held and the film's outer layers rigid. There is no dipole correction. Each material's crystal and surface energy, and an insulator's band edges, were calculated once beforehand, and aren't among this design's timed runs.", "check_against_measurements": {"summary": "The work of adhesion was compared with published wetting, mostly read at second hand (Samsonov 1980, Xiao 1996, Nicholas 1998, Frage 2002, and others). Nearly all is of liquid drops, whose works were divided by 0.78, the median ratio of the liquids' measured tensions to the calculated surface energies. Only six pairs on these crystals were scored, too few for a verdict. Changes between Ag, Cu, Co and Ni on TiN were 0.89 J/m² off, against 1.68 for predicting none. The one change of substrate was 2.7 J/m² off, against a single doubtful angle for Co on ZrN, so the least change is supported only for a change of metal. On TiN and TiC, Ag, Cu, Co and Sn came out 0.5 to 1.2 J/m² too high. Pairs that reacted in the laboratory or were disputed were left out, though some are allowed here, such as Co on TiC. The angle was not scored, and the height is unchecked. Those six are all on the rock salt structure. Two that were found later, Cu on Mo₂C and Ag on Ti₂SnC, were missed by 0.1 and 0.2 J/m². The second was calculated to wet fully, so its value is just twice silver's surface energy. The other structures are unchecked, as are films of Sb, Bi and compounds.", "properties": {"work of adhesion": {"bar": "missed, with an error in a change of 1.30 J/m² where at most 0.45 was allowed, on 4 independent changes where 8 were needed", "least_change_taken_as_resolved": "1.5 J/m²"}}}, "warnings": ["This face's ending names its highest atoms, or an ionic crystal's highest cation, which needn't make up its whole outer plane.", "To fit the cell, the film is strained by over 7% in one direction, far more than a thick film would hold. The work to part is that strained film's, while the metal's surface energy, which sets the contact angle and caps the work of adhesion, is the unstrained one."], "caution": "Some of these results are doubtful; see the notes after them.", "work_of_adhesion_J_per_m2": 0.8, "work_to_part_J_per_m2": 2.43, "work_to_part_before_sides_relax_J_per_m2": 2.74, "work_to_part_by_PET_MAD_J_per_m2": 2.07, "given_back_as_sides_relax_J_per_m2": {"film": 0.2, "ceramic": 0.1}, "contact_angle_degrees": 0, "metal_surface_energy_J_per_m2": 0.4, "ceramic_surface_energy_mean_of_both_faces_J_per_m2": 3.34, "first_layer_above_highest_ceramic_atom_angstrom": 1.88, "first_layer_to_nearest_ceramic_atom": {"Ba–W": {"least_angstrom": 3.28, "mean_angstrom": 3.41, "film_atoms": 7, "film_atoms_near_the_least": 7, "near_means_within_angstrom": 0.35}, "Ba–C": {"least_angstrom": 2.7, "mean_angstrom": 2.79, "film_atoms": 7, "film_atoms_near_the_least": 7, "near_means_within_angstrom": 0.35}}, "in_the_top_angstrom_of_a_cell_of_the_bare_face": "2 C and 2 W", "area_angstrom2": 119.7, "film_principal_strains": [0.0598, -0.0907], "angle_as_laid_between_film_shortest_in_plane_bond_and_face_shortest_repeat_degrees": 47.9, "k_mesh": [5, 1, 1], "crystals": ["W₂C is indexed in Pbcn, with a = 4.710 Å, b = 6.064 Å, c = 5.195 Å, as DFT relaxed it. It started from the Materials Project's entry mp-2034, which PET-MAD relaxed first."], "structure_relaxed_by_PET_MAD": {"cell_angstrom": [[0.0, 5.195, 0.0], [-23.036, 0.0, 0.0], [0.0, 0.0, 34.205]], "elements": ["W", "W", "W", "W", "W", "W", "C", "C", "C", "C", "C", "C", "C", "C", "C", "C", "C", "C", "W", "W", "W", "W", "W", "W", "W", "W", "W", "W", "W", "W", "W", "W", "W", "W", "W", "W", "W", "W", "W", "W", "W", "W", "C", "C", "C", "C", "C", "C", "C", "C", "C", "C", "C", "C", "W", "W", "W", "W", "W", "W", "W", "W", "W", "W", "W", "W", "W", "W", "W", "W", "W", "W", "W", "W", "W", "W", "W", "W", "C", "C", "C", "C", "C", "C", "C", "C", "C", "C", "C", "C", "W", "W", "W", "W", "W", "W", "W", "W", "W", "W", "W", "W", "W", "W", "W", "W", "W", "W", "Ba", "Ba", "Ba", "Ba", "Ba", "Ba", "Ba", "Ba", "Ba", "Ba", "Ba", "Ba", "Ba", "Ba", "Ba", "Ba", "Ba", "Ba", "Ba", "Ba", "Ba", "Ba", "Ba", "Ba", "Ba", "Ba", "Ba", "Ba"], "positions_angstrom": [[-4.642, 2.018, 5.8], [-12.321, 2.018, 5.8], [-19.999, 2.018, 5.8], [-0.802, 0.579, 5.801], [-8.481, 0.579, 5.801], [-16.16, 0.579, 5.801], [-6.541, 1.214, 5.5], [-14.22, 1.214, 5.5], [-21.899, 1.214, 5.5], [-2.702, 1.382, 5.501], [-10.38, 1.382, 5.501], [-18.059, 1.382, 5.501], [-4.028, 3.89, 6.342], [-11.707, 3.89, 6.342], [-19.386, 3.89, 6.342], [-0.188, 3.902, 6.342], [-7.867, 3.902, 6.342], [-15.546, 3.902, 6.342], [-5.946, 4.73, 6.638], [-13.625, 4.73, 6.638], [-21.304, 4.73, 6.638], [-2.106, 3.062, 6.638], [-9.785, 3.062, 6.638], [-17.464, 3.062, 6.638], [-3.294, 0.368, 7.41], [-10.972, 0.368, 7.41], [-18.651, 0.368, 7.41], [-7.132, 2.228, 7.411], [-14.811, 2.228, 7.411], [-22.49, 2.228, 7.411], [-4.407, 3.017, 8.35], [-12.086, 3.017, 8.35], [-19.765, 3.017, 8.35], [-0.568, 4.775, 8.35], [-8.247, 4.775, 8.35], [-15.926, 4.775, 8.35], [-5.637, 0.405, 9.237], [-13.316, 0.405, 9.237], [-20.995, 0.405, 9.237], [-1.797, 2.193, 9.237], [-9.476, 2.193, 9.237], [-17.155, 2.193, 9.237], [-3.704, 1.272, 9.292], [-11.383, 1.272, 9.292], [-19.062, 1.272, 9.292], [-7.544, 1.325, 9.292], [-15.223, 1.325, 9.292], [-22.902, 1.325, 9.292], [-1.036, 3.896, 10.202], [-8.715, 3.896, 10.202], [-16.394, 3.896, 10.202], [-4.876, 3.896, 10.202], [-12.554, 3.896, 10.202], [-20.233, 3.896, 10.202], [-2.965, 4.774, 10.249], [-10.644, 4.774, 10.249], [-18.322, 4.774, 10.249], [-6.804, 3.019, 10.249], [-14.483, 3.019, 10.249], [-22.162, 3.019, 10.249], [-0.283, 0.411, 11.188], [-7.953, 0.406, 11.184], [-15.63, 0.415, 11.202], [-4.116, 2.187, 11.187], [-11.806, 2.182, 11.198], [-19.477, 2.187, 11.189], [-1.581, 3.012, 12.042], [-9.254, 3.012, 12.041], [-16.929, 3.026, 12.059], [-5.411, 4.774, 12.039], [-13.088, 4.776, 12.065], [-20.764, 4.779, 12.05], [-2.728, 0.326, 12.985], [-10.401, 0.338, 12.986], [-18.077, 0.371, 13.012], [-6.554, 2.261, 12.977], [-14.224, 2.27, 13.041], [-21.937, 2.264, 12.984], [-0.808, 1.283, 12.977], [-8.463, 1.274, 12.964], [-16.137, 1.292, 12.987], [-4.636, 1.308, 12.976], [-12.308, 1.309, 13.012], [-20.008, 1.315, 12.982], [-4.467, 4.006, 15.862], [-11.95, 3.988, 15.867], [-19.817, 4.053, 15.825], [-0.647, 3.761, 15.856], [-8.235, 3.758, 15.854], [-15.865, 3.775, 15.896], [-23.029, 4.794, 13.983], [-7.626, 4.786, 13.981], [-15.313, 4.809, 14.01], [-3.811, 2.986, 13.998], [-11.451, 3.014, 13.993], [-19.209, 3.032, 13.958], [-5.199, 0.411, 14.736], [-12.855, 0.432, 14.797], [-20.594, 0.462, 14.752], [-1.379, 2.163, 14.743], [-8.999, 2.16, 14.719], [-16.719, 2.23, 14.725], [-6.255, 2.929, 15.531], [-13.848, 3.078, 15.602], [-21.644, 3.036, 15.525], [-2.449, 4.814, 15.534], [-10.029, 4.812, 15.567], [-17.801, 4.693, 15.525], [-10.277, 7.491, 17.733], [-6.829, 10.437, 17.784], [-3.255, 7.648, 17.806], [-15.706, 6.192, 17.56], [-12.767, 9.856, 18.385], [-22.686, 5.475, 17.774], [-19.151, 7.652, 17.868], [-9.691, 9.792, 21.686], [-6.446, 7.531, 21.627], [-3.172, 5.21, 21.649], [-16.318, 8.904, 21.586], [-12.974, 6.84, 21.832], [-22.918, 8.133, 21.619], [-19.685, 5.809, 21.762], [-9.732, 7.091, 25.163], [-6.442, 10.06, 25.163], [-3.151, 7.834, 25.163], [-16.314, 6.349, 25.163], [-13.023, 9.318, 25.163], [-22.896, 5.607, 25.163], [-19.605, 8.576, 25.163], [-9.732, 9.689, 28.705], [-6.442, 7.462, 28.705], [-3.151, 5.236, 28.705], [-16.314, 8.947, 28.705], [-13.023, 6.72, 28.705], [-22.896, 8.205, 28.705], [-19.605, 5.978, 28.705]]}, "structure_relaxed_by_DFT": {"cell_angstrom": [[0.0, 5.195, 0.0], [-23.036, 0.0, 0.0], [0.0, 0.0, 34.205]], "elements": ["W", "W", "W", "W", "W", "W", "C", "C", "C", "C", "C", "C", "C", "C", "C", "C", "C", "C", "W", "W", "W", "W", "W", "W", "W", "W", "W", "W", "W", "W", "W", "W", "W", "W", "W", "W", "W", "W", "W", "W", "W", "W", "C", "C", "C", "C", "C", "C", "C", "C", "C", "C", "C", "C", "W", "W", "W", "W", "W", "W", "W", "W", "W", "W", "W", "W", "W", "W", "W", "W", "W", "W", "W", "W", "W", "W", "W", "W", "C", "C", "C", "C", "C", "C", "C", "C", "C", "C", "C", "C", "W", "W", "W", "W", "W", "W", "W", "W", "W", "W", "W", "W", "W", "W", "W", "W", "W", "W", "Ba", "Ba", "Ba", "Ba", "Ba", "Ba", "Ba", "Ba", "Ba", "Ba", "Ba", "Ba", "Ba", "Ba", "Ba", "Ba", "Ba", "Ba", "Ba", "Ba", "Ba", "Ba", "Ba", "Ba", "Ba", "Ba", "Ba", "Ba"], "positions_angstrom": [[-4.642, 2.018, 5.8], [-12.321, 2.018, 5.8], [-19.999, 2.018, 5.8], [-0.802, 0.579, 5.801], [-8.481, 0.579, 5.801], [-16.16, 0.579, 5.801], [-6.541, 1.214, 5.5], [-14.22, 1.214, 5.5], [-21.899, 1.214, 5.5], [-2.702, 1.382, 5.501], [-10.38, 1.382, 5.501], [-18.059, 1.382, 5.501], [-4.028, 3.89, 6.342], [-11.707, 3.89, 6.342], [-19.386, 3.89, 6.342], [-0.188, 3.902, 6.342], [-7.867, 3.902, 6.342], [-15.546, 3.902, 6.342], [-5.946, 4.73, 6.638], [-13.625, 4.73, 6.638], [-21.304, 4.73, 6.638], [-2.106, 3.062, 6.638], [-9.785, 3.062, 6.638], [-17.464, 3.062, 6.638], [-3.294, 0.368, 7.41], [-10.972, 0.368, 7.41], [-18.651, 0.368, 7.41], [-7.132, 2.228, 7.411], [-14.811, 2.228, 7.411], [-22.49, 2.228, 7.411], [-4.407, 3.017, 8.35], [-12.086, 3.017, 8.35], [-19.765, 3.017, 8.35], [-0.568, 4.775, 8.35], [-8.247, 4.775, 8.35], [-15.926, 4.775, 8.35], [-5.637, 0.405, 9.237], [-13.316, 0.405, 9.237], [-20.995, 0.405, 9.237], [-1.797, 2.193, 9.237], [-9.476, 2.193, 9.237], [-17.155, 2.193, 9.237], [-3.704, 1.272, 9.292], [-11.383, 1.272, 9.292], [-19.062, 1.272, 9.292], [-7.544, 1.325, 9.292], [-15.223, 1.325, 9.292], [-22.902, 1.325, 9.292], [-1.036, 3.896, 10.202], [-8.715, 3.896, 10.202], [-16.394, 3.896, 10.202], [-4.876, 3.896, 10.202], [-12.554, 3.896, 10.202], [-20.233, 3.896, 10.202], [-2.965, 4.774, 10.249], [-10.644, 4.774, 10.249], [-18.322, 4.774, 10.249], [-6.804, 3.019, 10.249], [-14.483, 3.019, 10.249], [-22.162, 3.019, 10.249], [-0.287, 0.41, 11.162], [-7.954, 0.403, 11.155], [-15.63, 0.405, 11.17], [-4.121, 2.19, 11.16], [-11.806, 2.185, 11.172], [-19.48, 2.188, 11.163], [-1.594, 3.047, 12.07], [-9.266, 3.044, 12.065], [-16.955, 3.052, 12.084], [-5.426, 4.749, 12.065], [-13.111, 4.745, 12.089], [-20.794, 4.745, 12.075], [-2.736, 0.354, 12.977], [-10.399, 0.362, 12.964], [-18.09, 0.376, 13.005], [-6.562, 2.246, 12.962], [-14.232, 2.231, 13.006], [-21.937, 2.237, 12.979], [-0.821, 1.288, 12.965], [-8.475, 1.278, 12.945], [-16.16, 1.29, 12.96], [-4.649, 1.313, 12.964], [-12.319, 1.305, 12.986], [-20.015, 1.31, 12.964], [-4.446, 4.039, 15.842], [-11.962, 3.991, 15.854], [-19.799, 4.059, 15.84], [-0.602, 3.742, 15.849], [-8.245, 3.753, 15.835], [-15.882, 3.765, 15.917], [-23.021, 4.762, 13.933], [-7.637, 4.765, 13.935], [-15.322, 4.769, 13.952], [-3.818, 3.031, 13.934], [-11.477, 3.05, 13.929], [-19.185, 3.036, 13.93], [-5.188, 0.442, 14.737], [-12.834, 0.432, 14.771], [-20.564, 0.441, 14.738], [-1.367, 2.156, 14.738], [-8.991, 2.163, 14.705], [-16.706, 2.235, 14.693], [-6.228, 3.01, 15.496], [-13.856, 3.147, 15.549], [-21.622, 3.08, 15.482], [-2.41, 4.73, 15.492], [-10.033, 4.78, 15.515], [-17.772, 4.67, 15.489], [-10.344, 7.495, 17.694], [-7.052, 10.517, 17.773], [-3.46, 7.512, 17.737], [-15.607, 6.124, 17.544], [-12.596, 9.972, 18.386], [-22.783, 5.552, 17.714], [-19.125, 7.441, 17.718], [-9.688, 9.717, 21.634], [-6.424, 7.508, 21.602], [-3.136, 5.176, 21.59], [-16.274, 8.903, 21.435], [-12.969, 6.818, 21.823], [-22.855, 8.152, 21.56], [-19.593, 5.83, 21.722], [-9.728, 7.091, 25.161], [-6.437, 10.06, 25.161], [-3.146, 7.833, 25.161], [-16.31, 6.349, 25.161], [-13.019, 9.317, 25.161], [-22.892, 5.607, 25.161], [-19.601, 8.575, 25.161], [-9.728, 9.688, 28.703], [-6.437, 7.462, 28.703], [-3.146, 5.236, 28.703], [-16.31, 8.946, 28.703], [-13.019, 6.72, 28.703], [-22.892, 8.204, 28.703], [-19.601, 5.978, 28.703]]}, "work_of_adhesion_is_capped": "The calculated work to part is larger than the metal's own work of cohesion, so the work of adhesion is the latter. The work to part is the interface's, and a margin of under about 0.1 J/m² doesn't settle which would break first.", "notes_on_the_results": {"warnings": ["The first layer's atoms have moved sideways against one another by 0.8 Å in rms, so that layer has turned or rearranged under the rest of the film, and the results are for that structure. In PET-MAD this placing takes 2.07 J/m² to part, against a median of 2.07 for all 16."]}, "run_times": ["search of a film's placings with PET-MAD (136 atoms): 106 s on 16 vCPUs (Intel Xeon).", "r²SCAN+rVV10 relaxation of a slab, 5 runs (28 to 136 atoms): 58 to 360 s each on 16 vCPUs (AMD EPYC, Intel Xeon)."]}